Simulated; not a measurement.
{"material": "amorphous Si₄₉H₄₀N₁₁ at 1.806 g/cm³", "nominal_atomic_percent": {"H": 40.0, "N": 11.0, "Si": 49.0}, "how_its_cells_were_made": "Learned potentials (NEPs) cooled 6 melts of about 138 atoms (starting temperature 2500 to 3000 K) at 5.5 to 360 K/ps, at the stated density. Of several coolings of each, the amorphous one of lowest energy was annealed by the learned potential PET-MAD. The amorphous ones were 4 from NEP89 and 2 from the NEP fitted to PBEsol. VASP, in r²SCAN+rVV10 without spin, then relaxed each glass's atoms at 0 K. Springs hindered gas molecules from forming while it was hot. The density is an input. So fast a quench leaves far more dangling bonds than a real film has, and the composition may really crystallise or unmix.", "cell": "Number 2 of 6. One cell's values scatter about the glass's.", "atoms_in_the_cell": {"H": 55, "N": 15, "Si": 68}, "structure": {"method": "A learned potential's quench, last relaxed in r²SCAN+rVV10 by our DFT code.", "cubic_cell_side_angstrom": 12.599, "positions_angstrom": {"H": [[2.33, 7.61, 2.29], [5.21, 2.51, 9.24], [12.09, 12.28, 5.14], [12.23, 9.46, 9.72], [9.64, 10.15, 9.49], [10.11, 11.72, 11.08], [0.15, 8.51, 4.41], [2.96, 5.5, 2.53], [0.12, 5.65, 9.28], [4.45, 3.75, 7.34], [3.83, 0.51, 0.42], [1.59, 4.48, 1.01], [8.56, 6.9, 0.92], [3.27, 0.68, 3.18], [7.64, 11.18, 3.78], [8.11, 3.67, 0.93], [6.87, 6.33, 6.96], [8.8, 5.46, 6.64], [5.97, 4.54, 11.86], [8.29, 9.02, 4.66], [10.0, 12.22, 7.81], [10.14, 9.31, 0.23], [0.08, 12.45, 9.36], [9.6, 1.04, 12.46], [4.59, 4.98, 9.81], [7.84, 11.43, 12.17], [12.17, 6.91, 7.3], [3.78, 10.4, 5.48], [11.3, 1.73, 6.69], [0.87, 11.7, 3.48], [7.43, 9.7, 10.74], [5.96, 12.29, 0.8], [7.3, 2.97, 10.34], [7.54, 12.29, 5.9], [11.77, 5.67, 12.35], [8.4, 5.46, 9.74], [10.03, 6.72, 10.99], [12.37, 8.39, 0.51], [5.02, 7.17, 11.05], [8.51, 5.23, 12.11], [12.07, 10.44, 11.87], [5.99, 0.41, 10.72], [10.42, 5.84, 8.36], [8.09, 12.22, 9.26], [6.43, 4.58, 8.78], [9.72, 7.92, 8.65], [5.37, 8.69, 0.12], [9.73, 12.32, 5.45], [3.89, 10.75, 0.46], [3.87, 4.62, 4.61], [2.54, 5.93, 10.57], [3.77, 9.11, 7.5], [5.55, 2.18, 12.19], [11.58, 1.56, 4.53], [11.24, 8.53, 5.95]], "N": [[11.71, 10.61, 1.88], [11.26, 4.33, 6.37], [11.68, 3.2, 0.6], [9.42, 3.44, 8.18], [10.0, 1.38, 9.83], [10.49, 4.12, 10.74], [1.59, 1.92, 0.44], [12.05, 0.85, 11.67], [2.15, 0.11, 11.03], [12.22, 0.84, 2.01], [0.76, 3.86, 11.22], [2.47, 3.64, 9.18], [1.59, 11.73, 0.94], [3.47, 3.82, 11.89], [12.11, 3.11, 8.76]], "Si": [[4.88, 9.2, 3.14], [1.9, 3.53, 12.52], [0.91, 8.86, 9.26], [8.45, 11.79, 2.68], [3.11, 0.87, 6.44], [9.92, 4.86, 7.37], [12.11, 2.93, 7.03], [4.87, 12.4, 7.64], [11.3, 9.81, 6.72], [9.16, 8.49, 3.56], [0.95, 2.97, 9.73], [6.32, 9.86, 9.76], [3.01, 4.07, 7.57], [10.38, 10.51, 3.04], [3.02, 11.61, 10.03], [5.43, 3.82, 2.26], [5.08, 3.55, 12.53], [9.32, 5.42, 10.89], [11.78, 5.7, 5.46], [8.24, 1.43, 3.29], [11.1, 3.77, 2.16], [0.32, 11.85, 2.12], [9.09, 0.5, 8.6], [5.31, 11.99, 9.88], [8.81, 3.42, 2.24], [4.22, 7.77, 8.03], [10.04, 6.42, 4.17], [2.57, 9.43, 10.86], [11.77, 5.95, 2.65], [3.27, 4.65, 10.36], [9.56, 9.35, 8.24], [7.26, 9.49, 7.57], [10.39, 0.56, 11.3], [2.48, 10.25, 0.62], [6.48, 11.32, 6.32], [8.26, 4.79, 4.08], [10.5, 2.99, 9.44], [3.43, 4.25, 3.22], [2.67, 6.89, 5.06], [2.54, 11.63, 7.69], [1.09, 9.9, 7.07], [4.58, 8.34, 10.24], [1.53, 8.91, 4.85], [0.98, 5.5, 4.13], [2.6, 6.31, 7.3], [1.53, 3.19, 3.97], [6.23, 9.17, 1.23], [6.55, 3.13, 9.06], [6.11, 7.58, 6.68], [12.18, 2.06, 3.28], [4.92, 10.94, 4.65], [6.39, 5.85, 3.16], [0.68, 0.75, 10.39], [7.82, 2.74, 5.22], [11.81, 4.27, 11.86], [7.09, 11.33, 0.84], [0.59, 6.75, 8.41], [12.46, 1.68, 0.52], [5.05, 7.3, 4.53], [7.68, 7.51, 1.96], [8.15, 2.37, 7.56], [2.6, 9.04, 2.66], [4.23, 0.56, 4.32], [1.73, 2.75, 6.21], [11.58, 9.65, 0.42], [10.88, 11.44, 5.14], [2.39, 0.44, 0.1], [6.03, 2.06, 3.75]]}}, "density": {"method": "It's an input.", "g_per_cm3": 1.81}, "pressure": {"method": "The static pressure at that density, in r²SCAN+rVV10 by our DFT code.", "known_error": "It was within 1.5 GPa of VASP's in 19 films. It depends on the quench, and isn't a prediction of a deposited film's stress.", "gpa": 0.6}, "thermal_conductivity": {"method": "Calculated by the harmonic theory of Allen and Feldman, in r²SCAN+rVV10 without spin, by our plane-wave PAW DFT code. That relaxed the cell's atoms again at its volume, to 0.003 eV/Å, and found its force constants by perturbation theory, at 500 eV and the k-point (¼, ¼, ¼). They were interpolated to 4×4×4 wavevectors, with the long-ranged forces of the Born charges. A mode's diffusivity sums its couplings to the others by the heat flux, and we gave that sum's delta function a Gaussian's standard deviation of 1.2 meV, which is four spacings of the lower half of the modes. The modes have Bose–Einstein statistics, and the structure is frozen at every temperature. Anharmonicity, the long free paths of sound waves, any electrons' heat and a film's interfaces are left out.", "known_error": "It failed its check, and can read far too low. For 17 films of silicon nitride, silicon and carbon at room temperature, it gave a median 0.7 of the measured value, and 0.4 to 1.0 for eight in ten. It told them apart no better than one constant does. Hydrogenated silicon came out at a third of the measured value, and a bulk diamond-like carbon at under a tenth. Three carbon films read 0.8 to 1.5 at room temperature, and 0.4 to 0.9 at 100 K.", "at_300_k_w_per_m_k": 0.406, "along_x_y_and_z_at_300_k_w_per_m_k": [0.386, 0.38, 0.451], "by_temperature_w_per_m_k": {"100 K": 0.247, "150 K": 0.313, "200 K": 0.356, "250 K": 0.385, "300 K": 0.406, "400 K": 0.433, "500 K": 0.448, "600 K": 0.458}}, "dielectric_response": {"method": "Perturbation theory in r²SCAN+rVV10 by our DFT code, on a shifted 2×2×2 mesh, with the ions' part from the harmonic modes at Γ. One soft mode can dominate that part in a cell.", "known_error": "These weren't checked against measurements, and defect levels in a quenched cell's gap can inflate them. In 16 cells the electronic constant was a median 7% above that of a method in VASP, and the static one 11%.", "electronic_dielectric_constant": 6.22, "static_dielectric_constant": 7.74, "mean_born_charges_e": {"H": -0.49, "N": -2.72, "Si": 1.0}}, "notes_on_the_results": {"remarks": ["The cells together hold free molecules, which a real film might lose: 1 H3N, 1 H4N."]}, "run_times": ["r²SCAN+rVV10 relaxation, perturbation theory with a field and Allen–Feldman sums in our DFT code (138 atoms): 2,022 s on 16 vCPUs (AMD EPYC)."]}